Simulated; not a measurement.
{"fragment": "SiH3", "formula": "SiH3", "covered_by": "Si*, 24 in the cell, or 17.6 a nm²", "face": "C54-TiSi₂(111)", "about": "Part of a network of reactions for the thermal atomic layer deposition of TiSi2 on itself. The slab was cut from the crystal at rev-vdW-DF2's lattice (a = 4.805, b = 8.267, c = 8.541 Å), and is 6.9 Å thick, with its lowest 42% of atoms held and Si outermost. In rev-vdW-DF2 it had the lowest surface energy of 26 endings of 9 low-index faces that aren't polar, each in its smallest cell, at chemical potentials midway between those of the film's equilibria with its two neighbouring solids. In rev-vdW-DF2's tests of this slab with Cl, CO and an adatom, a finer k-mesh than the energies' moved an energy of adsorption by up to 0.01 eV (1.1%), a wider cell (where the site was the same) by 0.006 eV (0.5%), and more held layers by 0.04 eV (3.5%), where the percentages are of those energies' mean size. The film is taken to be this form of the crystal, though it may grow in another, or be amorphous.", "method": "Plane-wave PAW DFT in our DFT code. rev-vdW-DF2 made the structures and vibrations, from starts that learned potentials proposed, and r²SCAN+rVV10, optB88-vdW and RPBE are single points on those structures. optB88-vdW is close kin to rev-vdW-DF2, so their agreement shows little. RPBE has no dispersion, so it binds large fragments too weakly, to the slab and to each other. A star marks what is adsorbed. Energies are electronic, with no zero-point energy unless they say so. PET-MAD ran with D3 dispersion. The slab is Ti24Si48, with its lowest 30 atoms held, in a cell of 1.36 nm² by 27.5 Å, with a dipole correction. Its k-mesh is 2×2 shifted for structures and 3×3 for energies, which are extrapolated from a Gaussian smearing of 0.2 eV. Each energy had a search for lower electronic states. rev-vdW-DF2's also tested for a magnet, and the other methods have spin only where it found one. In a bond or a structure the slab's atoms are marked (s) and the layer's (l), and z is from the slab's highest atom under the layer alone. Atoms count as bonded within 1.22 times the sum of their covalent radii plus 0.1 Å, and hollows of different stacking aren't told apart. Wavenumbers are with the slab held still, so by the reduced mass the stretch of a bond to one of its atoms is too low, by up to about half where that atom is much the lighter. The layer is held still too, so the stretch of a heavy atom's bond to one of its light atoms can be several times too low. The layer serves as the surface. Its atoms stay near their places in the lowest arrangement found in which all touch the slab, and none of the slab's moves by over about 1.8 Å. Each energy is taken against that layer alone. Whatever the equation names is added to the whole layer. Whether such a layer would form, or last at a process's temperature, isn't tested here.", "the_layer_alone_in_rev-vdW-DF2": {"copies_by_their_bonds": {"Si to 1 Si": 9, "Si to 2 Si and 1 Ti": 6, "Si to 4 Si and 2 Ti": 3, "Si to 3 Si and 2 Ti": 2, "Si to 2 Si": 1, "Si to 2 Si and 2 Ti": 1, "Si to 3 Si and 1 Ti": 1, "Si to 1 Si and 1 Ti": 1}, "contacts_of_bonding_length_between_copies": {"Si–Si": 41}, "it_rebuilds_the_face": "It moves atoms of the slab by up to about 1.1 Å."}, "known_errors": ["Against 9 binding energies of H, O and small molecules on Ru, Rh and Ir, derived from measurements, the mean absolute error was 0.33 eV (29% of the mean size) in rev-vdW-DF2, 0.49 (43%) in r²SCAN+rVV10, 0.33 (29%) in optB88-vdW and 0.29 (25%) in RPBE. In rev-vdW-DF2, all of them were too strong. RPBE's error is mostly that of NH₃ and two alkanes, which it binds too weakly or not at all. In rev-vdW-DF2, 7 differences between them of over 0.2 eV (0.61 on average) were 25% off, and 100% had the right sign. So rev-vdW-DF2 missed our pass mark (0.2 eV and 25%, with differences under 50% off and 85% right in sign). Trends between faces are barely tested. No measured case had a halogen, a precursor or a large ligand, or was on Mo or a compound.", "That check is of clean faces. Among spectators only two values were checked, water's binding among O on Ru and CO's barrier to burning among O on Rh (with 0.44 of a layer, against the measured 0.5), and the mean absolute error was 0.18 eV (20% of the mean size) in rev-vdW-DF2, 0.33 (37%) in r²SCAN+rVV10, 0.18 (21%) in optB88-vdW and 0.27 (30%) in RPBE. These are too few for a pass.", "A lower arrangement may exist. A fragment that is no step's reactant has seldom had such a start.", "Of 161 random states and tops on covered faces, a search twice as long from another seed found one lower by over 0.1 eV for 29 (18%), by 1.12 eV at most, and only a higher one for 25. It found one for 1 of the 2 that had none.", "In 14 random cases with no spin in the narrower cells, VASP's r²SCAN+rVV10 gave the saddles' heights over their two ends within 0.008 eV of this program's on average (1.0% of their mean size), and 0.04 eV at worst."], "search": "The learned potential PET-MAD relaxed 32 starts, and then 16 changes to the lowest. Another learned potential relaxed the lowest again, with more starts. DFT relaxed 3 of the proposed structures.", "reaction": "SiH4(g) → SiH3* + 0.5 H2(g)", "its_energy_eV": {"covered": {"rev-vdW-DF2": -1.02, "r²SCAN+rVV10": -1.04, "optB88-vdW": -1.18, "RPBE": -0.6, "range": "0.58 eV, 60% of their mean size (0.16 eV without RPBE)", "signs": "agree"}, "clean": {"rev-vdW-DF2": -0.4, "r²SCAN+rVV10": -0.43, "optB88-vdW": -0.35, "RPBE": 0.02}}, "rise_from_the_clean_face_eV": {"rev-vdW-DF2": -0.62, "r²SCAN+rVV10": -0.61, "optB88-vdW": -0.84, "RPBE": -0.62, "range": "0.23 eV, 34% of their mean size (0.23 eV without RPBE)", "signs": "agree"}, "in_rev-vdW-DF2": {"bonded": "Si to 1 Si", "bonded_on_the_clean_face": "Si to 1 Si and 1 Ti; H to 1 Ti", "bonds_to_the_slab_Å": {"Si1–Si(l)": [2.35]}, "own_bonds_Å": {"Si1–H2": 1.5, "Si1–H3": 1.5, "Si1–H4": 1.5}, "bader_charge_e": 0.06, "bader_charges_e": {"Si1": 1.99, "H2": -0.64, "H3": -0.64, "H4": -0.65}, "work_function_eV": {"the_layer_alone": 4.53, "with_it": 4.57}, "wavenumbers_cm-1": "64 74 98 285 477 484 826 901 906 2121 2139 2147", "structure_Å": "Si1 0.00 0.00 4.30; H2 0.79 -1.00 5.09; H3 -0.09 1.28 5.07; H4 -1.38 -0.54 4.08; Si(l) 1.02 0.36 2.21"}, "notes_on_the_results": {"doubts": ["SiH3* moves an atom of the slab or the layer by 1.23 Å, so it doesn't simply lie on the face as that was cut."]}, "run_times": ["a search for a fragment's layers with the learned potential PET-MAD (102 atoms): 2,171 s on 16 vCPUs (AMD EPYC).", "anneals by molecular dynamics, and relaxations with a learned potential, and not DFT (96 atoms): 147 s on one shared H100.", "relaxations with a learned potential, and not DFT, 2 runs (96 to 100 atoms): 1 to 13 s each on one shared H100.", "rev-vdW-DF2 relaxation of a slab in our DFT code, 8 runs (96 to 100 atoms): 87 to 396 s each on 16 vCPUs (AMD EPYC, Intel Xeon).", "rev-vdW-DF2 single point on a slab in our DFT code, with a search for lower electronic states, 4 runs (96 to 100 atoms): 18 to 818 s each on 16 vCPUs (AMD EPYC, Intel Xeon).", "a search for a fragment's poses with the learned potential PET-MAD (100 atoms): 146 s on 16 vCPUs (AMD EPYC).", "r²SCAN+rVV10 single point on a slab in our DFT code, with a search for lower electronic states, 2 runs (96 to 100 atoms): 202 to 220 s each on 16 vCPUs (AMD EPYC, Intel Xeon).", "optB88-vdW single point on a slab in our DFT code, with a search for lower electronic states, 2 runs (96 to 100 atoms): 45 to 97 s each on 16 vCPUs (AMD EPYC, Intel Xeon).", "RPBE single point on a slab in our DFT code, with a search for lower electronic states, 2 runs (96 to 100 atoms): 32 to 98 s each on 16 vCPUs (AMD EPYC, Intel Xeon).", "rev-vdW-DF2 force constants of an adsorbate by finite differences in our DFT code (100 atoms): 344 s on 16 vCPUs (AMD EPYC)."]}